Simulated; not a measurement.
{"formula": "Tl3Sc3US8", "space_group": "R-3m", "property": "orbital make-up of the electronic states", "method": {"name": "r²SCAN+rVV10, with Löwdin's projections of the states", "program": "our DFT code", "known_error": "In our tests on 61 crystals, our DFT code and VASP agreed within 0.05 eV on a centre and 1 point on a share nine times in ten, but another choice of orbitals often changes a share by 10 to 60% of itself, and typically moves a centre by 0.1 eV, or by 0.3 for an early metal's d and 0.7 for a metal's p."}, "notes": ["Our DFT code projects the states on free atoms' orbitals, made orthogonal by Löwdin's method, and our own script averages over energy, so counts and shares are approximate.", "A shell's centre is the mean energy of the middle 80% of its filled states, over all its element's atoms, and its marks are the means around their 10% and 90% points. Its count includes its share of the bonds, so a formally empty shell has one too.", "Energies are from the valence-band top, and states are counted down to −12 eV, or −17 for Tl 6s, Tl 6p, Sc 3d, U 6d and S 3p. A shell may have gaps between its marks, so its centre is a mean and needn't be a level. Weight in a distant band can pull a mark far out, and the centre too.", "In reality the 5f states of U are much changed by spin–orbit coupling and by correlation, which are left out, so their figures are only a rough guide.", "The shares of the highest filled and the lowest empty state are means over any states that are degenerate with them. Those within 0.3 eV can differ, since a flatter band nearby can outweigh that state.", "The rest of the states lies in shells that aren't named, such as most elements' outer s, or in no orbital, as between the atoms. Most metals' empty p shells aren't projected on, so their neighbours' counts and shares take in part of that weight.", "The d shells of Sc and U are wide enough to take in part of the neighbours' states, so their weight in the filled states can be too high.", "These states are calculated without spin–orbit coupling, which would split Tl 6p.", "The remaining notes are on the crystal's structure and ground state.", "A partly filled 5f shell has several states in r²SCAN, and a calculation can end in one that is up to 0.1 eV per atom above the lowest, with another gap and another ranking of the magnetic orders.", "The ground state's moments on uranium are the spins alone, without the orbital moments that spin–orbit coupling brings. The real moments on uranium, and their order, may be quite different, or they may vanish.", "r²SCAN puts the filled 5f levels of uranium too high and the empty ones too low, so the real gap may be much wider than r²SCAN's.", "With spin–orbit coupling a gap in r²SCAN+rVV10 is usually too narrow, so it needn't be nearer the real one than the gap without.", "r²SCAN+rVV10 can choose the wrong magnetic order, or give one to a crystal that really has none."], "caution": "The crystal's structure or ground state is in some doubt; see the notes after the results.", "structure": {"cell": {"a": 7.622, "c": 22.328}, "sites": [["Tl", "9d", 0.5, 0, 0.5], ["Sc", "9e", 0.5, 0, 0], ["U", "3a", 0, 0, 0], ["S", "6c", 0, 0, 0.2705], ["S", "18h", 0.1609, 0.8391, 0.6022]], "relaxed_in": "r²SCAN+rVV10", "starting_structure": "a calculated one from the Alexandria database"}, "values": {"filled_shells": {"Tl 6s": {"electrons_per_atom": 1.9, "centre_eV": -4.95, "lower_mark_eV": -6.7, "upper_mark_eV": -1.8}, "Tl 6p": {"electrons_per_atom": 0.9, "centre_eV": null, "lower_mark_eV": null, "upper_mark_eV": -2.5}, "Sc 3d": {"electrons_per_atom": 1.6, "centre_eV": null, "lower_mark_eV": null, "upper_mark_eV": -2.0}, "U 6d": {"electrons_per_atom": 2.4, "centre_eV": null, "lower_mark_eV": null, "upper_mark_eV": -2.4}, "U 5f": {"electrons_per_atom": 2.9, "centre_eV": -0.77, "lower_mark_eV": -2.8, "upper_mark_eV": -0.1}, "S 3p": {"electrons_per_atom": 4.7, "centre_eV": -3.01, "lower_mark_eV": -4.7, "upper_mark_eV": -1.8}}, "shares_within_0.3_eV_of_the_valence_band_top_percent": {"U 5f": 87, "S 3p": 8, "Sc 3d": 3, "Tl 6p": 1, "the rest": 1}, "shares_within_0.3_eV_of_the_conduction_band_bottom_percent": {"U 5f": 61, "Sc 3d": 19, "S 3p": 8, "Tl 6p": 7, "U 6d": 1, "the rest": 3}, "shares_of_the_highest_filled_state_percent": {"U 5f": 85, "S 3p": 12, "Sc 3d": 2, "Tl 6s": 1, "the rest": 1}, "shares_of_the_lowest_empty_state_percent": {"U 5f": 64, "Sc 3d": 22, "Tl 6p": 6, "S 3p": 5, "the rest": 2}}, "ground_state": {"method": "r²SCAN+rVV10", "program": "our DFT code", "energy_above_hull_meV_per_atom": 28, "magnetic_order": "antiferromagnetic"}, "notes_on_the_results": {"notes": ["Part of Tl 6p lies far down, among the s bands, which pull its lower mark down to −12.9 eV, and can pull its centre too, which comes out at −5.52 eV, so neither is given as a value.", "Part of Sc 3d lies far down, among the s bands, which pull its lower mark down to −9.8 eV, and can pull its centre too, which comes out at −3.44 eV, so neither is given as a value.", "Part of U 6d lies far down, among the s bands, which pull its lower mark down to −13.0 eV, and can pull its centre too, which comes out at −5.36 eV, so neither is given as a value.", "The remaining notes are on the crystal's structure and ground state.", "A distortion to a lower symmetry strains the crystal by up to 0.3%, which is averaged out in the structure that is given.", "The ground state's band edges weren't searched for again with spin–orbit coupling, so its gap with that may be too wide."]}, "run_times": {"this_property": ["Our DFT code, r²SCAN+rVV10 single point with density of states (30 atoms, 60 k-points, 320-point k-mesh for the density of states, spin-polarised): 28 min on 16 vCPUs (Intel Xeon)."]}}